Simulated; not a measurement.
{"formula": "C16H12N8PdPtS4", "space_group": "C2/m", "property": "refractive index and optical absorption", "method": {"name": "r²SCAN+rVV10 by independent particles, moved to HSE06's gap, without excitons, local fields, phonons or spin–orbit coupling", "program": "dft", "known_error": "In our tests on three crystals of molecules or rare-gas atoms the refractive index was 6 to 9% too high, partly because their relaxed cells are denser than the measured ones."}, "notes": ["If p, d or f levels of Pt form a band edge, spin–orbit coupling mixes them, which can brighten a weak or forbidden transition, though not one that parity forbids, and can shrink the spread between polarisations.", "The onsets rest on HSE06's gap, which is too narrow in such crystals, and leave out excitons, which lower a real edge and so take back much of that error, or reverse it. In our two tests, that gap lay 0.3 and 0.4 eV above the measured edge of absorption.", "Coordinates of k are in the reciprocal axes of the conventional cell."], "caution": "The crystal's structure or ground state is in some doubt; see the notes after the results.", "structure": {"cell": {"a": 19.835, "b": 6.393, "c": 9.002, "beta": 92.97}, "sites": [["Pd", "2a", 0, 0, 0], ["Pt", "2b", 0, 0.5, 0], ["C", "4i", 0.1223, 0, 0.2376], ["C", "4i", 0.1539, 0, 0.1044], ["C", "4i", 0.1604, 0, 0.3741], ["C", "4i", 0.225, 0, 0.1055], ["C", "4i", 0.2952, 0, 0.7527], ["C", "4i", 0.3807, 0, 0.4137], ["C", "4i", 0.4123, 0, 0.888], ["C", "4i", 0.4519, 0, 0.1849], ["N", "4i", 0.1902, 0, 0.4889], ["N", "4i", 0.2836, 0, 0.1081], ["N", "4i", 0.3604, 0, 0.8243], ["N", "4i", 0.4225, 0, 0.2918], ["H", "4i", 0.2989, 0, 0.6329], ["H", "4i", 0.4123, 0, 0.5168], ["H", "8j", 0.1508, 0.3599, 0.5921], ["H", "8j", 0.2322, 0.3615, 0.2143], ["S", "4i", 0.0353, 0, 0.2487], ["S", "4i", 0.1108, 0, 0.9329]], "relaxed_in": "r²SCAN+rVV10", "starting_structure": "a measured one from the Crystallography Open Database"}, "values": {"refractive_index_at_long_wavelengths": 2.02, "electronic_permittivity": 4.06, "refractive_index_at_589_nm": 2.26, "refractive_index_at_589_nm_by_polarisation": {"along b": 1.9, "at 28° from a": 2.33, "at 25° from c": 2.51}, "birefringence_at_long_wavelengths": 0.418, "birefringence_at_589_nm": 0.612, "abbe_number": null, "onset_of_direct_absorption_at_1_per_μm_eV": 2.3, "onset_above_band_gap_eV": 0.06, "onset_of_direct_absorption_at_10_per_μm_eV": 2.47, "direct_absorption_at_589_nm_per_μm": 0, "efficiency_of_an_ideal_solar_cell_0.5_μm_thick_by_direct_absorption_percent": 14.2}, "ground_state": {"method": "r²SCAN+rVV10", "program": "dft", "energy_above_hull_meV_per_atom": 377, "magnetic_order": "none"}, "notes_on_the_results": {"notes": ["Every transition is moved up by 0.77 eV, which makes the least direct gap 2.30 eV, as in HSE06. The band gap in HSE06 is 2.24 eV, and without phonons nothing is absorbed between the two.", "The transition across r²SCAN+rVV10's least direct gap, at a point near k = (1, 0.27, 0), is weak: its Kane energy 2|p|²/m is 0.05 eV, as a mean over polarisations. The first transition at that point whose mean Kane energy is 1 eV or more lies 2.05 eV higher.", "Some polarisation reaches 1 per μm at 2.30 eV, and at 2.47 eV all of them do, a spread of 0.17 eV. The first polarisation lies at 39° from c and the last along b, 90° apart.", "Up to 9 eV, the mean ε₂, smoothed by 0.1 eV, has 6 peaks, of which the lowest in energy and the most prominent are 2.9 at 2.5 eV, 3.8 at 3.9 eV, 4.4 at 4.5 eV and 4.8 at 7.8 eV.", "The mean index rises by 0.0902 from 656 to 486 nm, for an Abbe number of 14.1, which doesn't count, since the crystal absorbs at or near those wavelengths.", "Sunlight (AM1.5G) offers 9.8 mA/cm² above the band gap of 2.24 eV, of which a film 500 nm thick on a mirror, with no reflection at its front, absorbs 7.9 by direct transitions. With only the radiative loss of a perfect absorber with that gap, a film's efficiency would be 14.2%.", "The remaining notes are on the crystal's structure and ground state.", "Its volume ends 5% smaller than in the measured structure from which it began. The calculation leaves out thermal and zero-point expansion.", "In our tests on crystals of molecules, so narrow a gap in r²SCAN+rVV10 was typically 25 to 40% narrower than HSE06's."]}, "run_times": {"this_property": ["HSE06 single point with band energies (42 atoms, 30 k-points, bands at 5 k-points): 47 s on 32 vCPUs (Intel Xeon).", "r²SCAN+rVV10 single point with independent-particle optics (42 atoms, 36 k-points, 221 bands, k·p interpolation between the k-points): 78 s on 16 vCPUs (Intel Xeon).", "r²SCAN+rVV10 single point with independent-particle optics (42 atoms, 36 k-points, 1 k-point for the optics, 69 empty bands): 27 s on 16 vCPUs (Intel Xeon).", "Together these used 53 vCPU-minutes."]}}